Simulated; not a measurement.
{"formula": "SrMgGe", "space_group": "Pnma", "property": "point defect", "of": {"defect": "Al on Mg's site"}, "method": {"name": "DD-RSH-CAM supercell at one k-point, with the atoms held where r²SCAN left them after a search in PBEsol, and corrected for its size", "program": "VASP 6.6.1, with our DFT code for the band gap and the permittivities, and pydefect 0.10.1 for the correction", "known_error": "Seventeen donors' levels were 0.19 eV from measured ones on average, but the six deeper than 0.1 eV were 0.4 off and the worst 1.7."}, "notes": ["Those differ slightly, which adds to the error of any difference between the runs, and can by itself fail a check.", "Only the nearest neighbours are listed, so longer bonds may be left out.", "A shallow level's depth isn't the hybrid's own, since the model takes its mass and permittivity from the study in r²SCAN.", "The remaining notes are on the crystal's structure and ground state.", "A real form can lie above another if it is made at high pressure or temperature. DFT can also misrank two forms, as r²SCAN puts rutile above anatase, and hcp Co above bcc."], "caution": "Some of these results are doubtful; see the notes after them.", "values": {"host_band_gap_eV": 0.3, "stable_charges": [1, 0], "further_charges_may_be_stable": true, "transition_levels": [{"charges": "+1/0", "above_valence_band_eV": 0.3, "below_conduction_band_eV": 0.0, "kind": "shallow donor"}]}, "structure": {"cell": {"a": 7.842, "b": 4.605, "c": 8.567}, "sites": [["Sr", "4c", 0.0151, 0.25, 0.1834], ["Mg", "4c", 0.1413, 0.25, 0.5629], ["Ge", "4c", 0.2803, 0.25, 0.8914]], "relaxed_in": "r²SCAN", "starting_structure": "a calculated one from the Materials Project"}, "ground_state": {"method": "r²SCAN", "program": "our DFT code", "energy_above_hull_meV_per_atom": 11, "magnetic_order": "none"}, "notes_on_the_results": {"notes": ["Charges from +1 to −1 were calculated, in a supercell of 48 atoms whose images lie 11.6 Å apart. There, at one mean-value k-point, away from Γ, VASP relaxed ten defect structures with PBEsol, and then, with r²SCAN, the best at each charge that the defect held. A relaxation stops, often at its first step in the second functional, once it is predicted to gain under 4 meV more in the first or 8 meV in the second, and that gain is counted. One that runs out of steps may have up to 50 meV left. The size correction (after Kumagai and Oba) uses a static permittivity of 23 to 31 by axis, from our DFT code's perturbation theory with r²SCAN. That functional gives this crystal a direct gap of only 0.32 eV, so the permittivity is a rough one, from a coarse k-mesh that avoids the points of high symmetry.", "VASP then ran DD-RSH-CAM on three of the defect's structures and on the perfect cell, with the atoms held. Those are the states that were stable in r²SCAN or might become so, and the hybrid hasn't tested any other charge. The valence-band top is the perfect cell's highest level, moved by r²SCAN's step from its k-point to the true top, and the gap of 0.3 eV is DD-RSH-CAM's by our DFT code. DD-RSH-CAM's share of exact exchange falls from 100% at short range to 6% at long range, which is the inverse of the crystal's electronic permittivity, and is half way between at 0.4 Å.", "As the Fermi level rises through the gap, the defect's charge goes from +1 to 0. (+1/0) is shallow: no deeper state of its electron was found, and a hydrogen-like model with a calculated band mass of 0.3 free-electron masses binds it by under 0.01 eV. No negative state was found to be stable in the gap (though the crossing (+1/−1) lies only 0.15 eV inside the conduction band).", "Counting from the valence-band top, the study from r²SCAN's energies, in HSE06's gap of 0.4 eV, has (+1/0) shallow, under 0.01 eV from the conduction-band bottom by a hydrogen-like model.", "At a charge of +1, it has 4 Ge at 2.67 to 2.96 Å, 2 Mg at 3.36 to 3.40 Å and 3 Sr at 3.38 Å, where Mg had 4 Ge at 2.80 to 3.02 Å, 2 Mg at 3.37 Å and 3 Sr at 3.40 Å.", "At a charge of −1 the extra electrons spread widely from each of the search's usual starting structures that settled in PBEsol, whose conduction band lies too low. So four distorted starting structures were relaxed again at a k-point where that band lies 0.26 eV higher. None gave a settled structure with those electrons localised in the gap. A DX centre isn't ruled out.", "The remaining notes are on the crystal's structure and ground state.", "The crystal lies 11 meV per atom above another structure of this formula, one built by analogy with a form of BaMgGe, in space group P4/nmm.", "In r²SCAN, a gap as narrow as this crystal's is often half the real one, or less."]}, "run_times": {"this_property": ["Our DFT code, r²SCAN DFPT permittivity and Born charges with their ground state (12 atoms, 128 k-points, 686-point k-mesh for the density and further k-points of its own for the field's response): 86 s on 16 vCPUs (AMD EPYC).", "Our DFT code, RPA@r²SCAN dielectric matrix at one q-point with its ground state (12 atoms, 2 k-points, 1,290 empty bands, 150 eV screening cutoff): 31 s on 16 vCPUs (AMD EPYC).", "Our DFT code, DD-RSH-CAM single point (12 atoms, 54 k-points): 98 s on 16 vCPUs (AMD EPYC).", "Our DFT code, DD-RSH-CAM's screened stand-in single point with band energies (12 atoms, 54 k-points, bands at 4 k-points): 2.4 min on 16 vCPUs (AMD EPYC).", "Our DFT code, r²SCAN single point (12 atoms, 45 k-points): 9 s on 4 vCPUs (AMD EPYC).", "Our DFT code, HSE06 single point with band energies (12 atoms, 54 k-points, bands at 4 k-points): 85 s on 16 vCPUs (AMD EPYC).", "Our DFT code, r²SCAN single point with band energies (12 atoms, 72 k-points, bands at 4 k-points): 10 s on 4 vCPUs (AMD EPYC).", "Our DFT code, r²SCAN DFPT permittivity and Born charges with their ground state (12 atoms, 45 k-points): 1.7 min on 16 vCPUs (AMD EPYC).", "Our DFT code, r²SCAN DFPT Γ-point phonons with their ground state (12 atoms, 45 k-points): 11 min on 16 vCPUs (AMD EPYC).", "pydefect, finite-size charge corrections, 12 runs: 2 to 4 s each on 4 vCPUs, summing to 33 s.", "Its runs, timed or not, include those on the perfect crystal, and the semilocal search for the defect's structures."]}}